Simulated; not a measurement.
{"formula": "C10H16O10Zn", "space_group": "P-1", "property": "electric field gradients and quadrupole couplings", "method": {"name": "r²SCAN+rVV10", "program": "dft", "known_error": "In our tests on 74 crystals, 83 quadrupole couplings of various elements lay typically 10% from the measured ones, and within 25% four times in five, though small ones can be far off."}, "notes": ["The gradients are for atoms at rest. Vzz is the tensor's principal value of largest size. A coupling is the size of eQVzz/h, for the isotope's tabulated quadrupole moment Q (Stone, IAEA, INDC(NDS)-0833, 2021). A site's number counts its element's sites in the structure's order.", "Our tests had no ²H. Where water or a CH₃, NH₃ or NH₄ group turns, a measured coupling is an average, and can be far smaller.", "The remaining notes are on the crystal's structure and ground state.", "The gap in r²SCAN+rVV10 is typically 20 to 30% too narrow, by our tests."], "caution": "Some of these results are doubtful; see the notes after them.", "structure": {"cell": {"a": 4.831, "b": 5.537, "c": 11.753, "alpha": 93.95, "beta": 94.43, "gamma": 94.96}, "sites": [["Zn", "1a", 0, 0, 0], ["H", "2i", 0.0392, 0.7013, 0.6462], ["H", "2i", 0.1596, 0.6877, 0.8426], ["H", "2i", 0.2181, 0.362, 0.9251], ["H", "2i", 0.278, 0.727, 0.3897], ["H", "2i", 0.3322, 0.3678, 0.5101], ["H", "2i", 0.3812, 0.9192, 0.8428], ["H", "2i", 0.4484, 0.2875, 0.0196], ["H", "2i", 0.4934, 0.5658, 0.3001], ["C", "2i", 0.0217, 0.8325, 0.5821], ["C", "2i", 0.1891, 0.2057, 0.5063], ["C", "2i", 0.1831, 0.7494, 0.2105], ["C", "2i", 0.2121, 0.038, 0.5891], ["C", "2i", 0.391, 0.7343, 0.3127], ["O", "2i", 0.0366, 0.3913, 0.7951], ["O", "2i", 0.2634, 0.8229, 0.8903], ["O", "2i", 0.2469, 0.9006, 0.1393], ["O", "2i", 0.2531, 0.3177, 1.0047], ["O", "2i", 0.411, 0.0599, 0.6789]], "relaxed_in": "r²SCAN+rVV10", "starting_structure": "a measured one from the Crystallography Open Database"}, "values": {"sites": {"Zn": {"Vzz_1e21_V_per_m2": -2.65, "asymmetry": 0.91, "Vzz_axis": "towards a neighbouring O", "isotope": "67Zn", "quadrupole_coupling_size_MHz": 7.81, "highest_NQR_line_MHz": 2.1}, "H1": {"Vzz_1e21_V_per_m2": 2.8, "asymmetry": 0.08, "isotope": "2H", "quadrupole_coupling_size_MHz": 0.193, "highest_NQR_line_MHz": 0.149}, "H2": {"Vzz_1e21_V_per_m2": 3.44, "asymmetry": 0.11, "isotope": "2H", "quadrupole_coupling_size_MHz": 0.238, "highest_NQR_line_MHz": 0.185}, "H3": {"Vzz_1e21_V_per_m2": 3.11, "asymmetry": 0.1, "isotope": "2H", "quadrupole_coupling_size_MHz": 0.215, "highest_NQR_line_MHz": 0.166}, "H4": {"Vzz_1e21_V_per_m2": 2.62, "asymmetry": 0.07, "isotope": "2H", "quadrupole_coupling_size_MHz": 0.181, "highest_NQR_line_MHz": 0.139}, "H5": {"Vzz_1e21_V_per_m2": 2.98, "asymmetry": 0.09, "isotope": "2H", "quadrupole_coupling_size_MHz": 0.206, "highest_NQR_line_MHz": 0.159}, "H6": {"Vzz_1e21_V_per_m2": 3.56, "asymmetry": 0.11, "isotope": "2H", "quadrupole_coupling_size_MHz": 0.246, "highest_NQR_line_MHz": 0.191}, "H7": {"Vzz_1e21_V_per_m2": 3.57, "asymmetry": 0.07, "isotope": "2H", "quadrupole_coupling_size_MHz": 0.246, "highest_NQR_line_MHz": 0.189}, "H8": {"Vzz_1e21_V_per_m2": 2.6, "asymmetry": 0.06, "isotope": "2H", "quadrupole_coupling_size_MHz": 0.18, "highest_NQR_line_MHz": 0.138}, "C1": {"Vzz_1e21_V_per_m2": 2.2, "asymmetry": 0.12}, "C2": {"Vzz_1e21_V_per_m2": 1.96, "asymmetry": 0.2}, "C3": {"Vzz_1e21_V_per_m2": 3.89, "asymmetry": 0.34}, "C4": {"Vzz_1e21_V_per_m2": -3.3, "asymmetry": 0.41}, "C5": {"Vzz_1e21_V_per_m2": 4.11, "asymmetry": 0.11}, "O1": {"Vzz_1e21_V_per_m2": -12.0, "asymmetry": 0.71, "isotope": "17O", "quadrupole_coupling_size_MHz": 7.41, "highest_NQR_line_MHz": 2.06}, "O2": {"Vzz_1e21_V_per_m2": -12.7, "asymmetry": 0.81, "isotope": "17O", "quadrupole_coupling_size_MHz": 7.84, "highest_NQR_line_MHz": 2.14}, "O3": {"Vzz_1e21_V_per_m2": -11.3, "asymmetry": 0.78, "isotope": "17O", "quadrupole_coupling_size_MHz": 6.99, "highest_NQR_line_MHz": 1.92}, "O4": {"Vzz_1e21_V_per_m2": -11.7, "asymmetry": 0.91, "isotope": "17O", "quadrupole_coupling_size_MHz": 7.21, "highest_NQR_line_MHz": 1.94}, "O5": {"Vzz_1e21_V_per_m2": 17.6, "asymmetry": 0.82, "isotope": "17O", "quadrupole_coupling_size_MHz": 10.9, "highest_NQR_line_MHz": 2.97}}}, "ground_state": {"method": "r²SCAN+rVV10", "program": "dft", "energy_above_hull_meV_per_atom": 148, "magnetic_order": "none"}, "notes_on_the_results": {"notes": ["Where the asymmetry is near 1, Vzz's sign and axis say little.", "The remaining notes are on the crystal's structure and ground state.", "Its volume ends 7% smaller than in the measured structure from which it began. The calculation leaves out thermal and zero-point expansion."]}, "run_times": {"this_property": ["r²SCAN+rVV10 single point with electric field gradients (37 atoms, 144 k-points): 17 s on 16 vCPUs (AMD EPYC)."]}}